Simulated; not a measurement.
{"material": "amorphous SiO₂/largely crystalline HfO₂ with an oxide layer of 50% Al and 50% Ba", "family": "dipole layers between amorphous silica and largely crystalline hafnia", "design": {"dopant": "Ba", "codopant": "Al", "share": 50}, "added_cations_1e14_per_cm2": {"Al": 3.63, "Ba": 3.63}, "method": "Learned potentials made this structure. NEP89 quenched the two films, and PET-MAD relaxed them, and then, with every mass set to 25 u, melted the middle of the stack at 5000 K, held it at 3200 K for 4.5 ps, cooled it to 1400 K in 9 ps and then to 100 K, and relaxed it. r²SCAN at 500 eV (PAW, Γ point, dipole correction) then relaxed it for up to 12 steps, towards 0.12 eV/Å. Atoms tagged 0 stayed where the potentials put them, and those tagged 2 moved as one body. The undoped stacks' and crystalline oxides' values were calculated beforehand in the DFT code, with the same PAW files. A threshold shift is the vacuum step of a blank, which is the same stack with a layer of HfO₂, less this stack's.", "check_against_measurements": "This method missed its check: for six elements, differences between mean shifts were 0.32 V off, where 0.25 was allowed and predicting no change gives 0.44. That supports a large change's direction, and not its size. The other quantities are unchecked. Measured with Al alone, in other stacks: +40 mV for each 10¹⁴/cm² (Suarez-Segovia et al., IEEE Electron Device Letters), and +0.12 V for 0.56 nm of its oxide (Zheng et al., IEEE Transactions on Electron Devices, 2022). No measured shift was compared for Ba.", "limits": "There is no silicon channel, gate metal or fixed charge, and the layer was put at the interface by hand. The potentials have no explicit long-range electrostatics. PET-MAD's energies favour large dipoles more than r²SCAN's do, so it probably exaggerates differences between layers. The slab's free faces can set its gap. The melt's height is fixed by an assumed volume for each oxide, which the added thickness mostly repeats.", "note": "This is one small glass. Its step scatters from glass to glass by 0.6 to 1.2 V, depending on the layer, so only the mean of many is a prediction. A state's shares are as the DFT code divides it among the atoms, and another division would give other shares.", "zero_of_the_shifts": "The blank only adds HfO₂ to HfO₂, which should shift nothing, yet its vacuum step lies 0.26 ± 0.05 V from that of the stack with no layer, for an unknown cause. So the zero of these shifts is unsure by about that much, and those from the blank were mostly more negative than the measured ones.", "threshold_shift_of_all_cells_V": {"mean": -0.695, "standard_error": 0.081, "cells": 128, "mean_from_the_stack_with_no_layer": -0.43}, "r2SCAN": {"vacuum_step_hafnia_less_silica_eV": -0.275, "slab_gap_eV": 4.276, "highest_filled_state_shares": {"O": 0.95, "Si": 0.0, "Hf": 0.04, "Ba": 0.0, "Al": 0.01}, "lowest_empty_state_shares": {"O": 0.66, "Si": 0.17, "Hf": 0.09, "Ba": 0.07, "Al": 0.01}, "threshold_shift_V": -0.272, "largest_force_left_eV_per_angstrom": 0.066, "dopants": {"Al": {"effective_coordination_number": 3.99, "oxygen_bond_angstrom": 1.78, "share_of_its_oxygens_on_Si": 0.08, "share_of_its_oxygens_on_Hf": 0.92}, "Ba": {"effective_coordination_number": 5.26, "oxygen_bond_angstrom": 2.624, "share_of_its_oxygens_on_Si": 0.5, "share_of_its_oxygens_on_Hf": 0.67}}, "Si_O_Si_bridges": 43, "oxygens_on_one_Si": 10, "O_O_bonds": 0}, "structure_from_the_learned_potentials": {"cell_angstrom": [10.5, 10.5, 29.0], "elements": "O O Si Si O O O O O Si O O O Si Si Si O O Si O Si O O Si O Si O Si O O O O O O O Si Si O Si O Si Si Si O O O Si Si O Si O O O O Si O O Si O O O O O O Si O O O O O Si O Hf O O O O Hf Hf Hf O O O O O Hf O Hf O Hf O O O O Hf Hf O O Hf O O O Hf Hf Hf O O O O Hf O O Hf O O Hf Hf O O O O O O O O Hf O Hf O O O O Hf O O O Hf Hf O Hf O O Hf O Ba Al Al Al O O Al O Ba Ba O O O O O O Ba O", "tags": "010111000101001111101011001110110110000000100001010000011011101101010011221212221111212121112222121211121222112221121122122111121112122122211212111111111111111111", "positions_angstrom": [[4.548, 9.423, 6.212], [9.864, 3.477, 9.297], [1.286, 8.733, 8.821], [0.746, 2.656, 9.606], [3.365, 0.65, 10.379], [5.704, 8.587, 13.422], [8.358, 1.677, 8.383], [8.595, 7.397, 7.676], [8.01, 4.345, 7.488], [4.75, 6.212, 10.151], [7.079, 8.586, 5.723], [0.84, 1.616, 10.868], [4.397, 6.359, 8.599], [4.321, 5.8, 7.103], [5.971, 8.139, 11.912], [1.894, 0.349, 11.023], [9.173, 8.78, 9.973], [8.026, 4.42, 11.989], [3.374, 2.512, 15.878], [0.946, 1.65, 8.365], [9.35, 7.391, 9.14], [2.76, 8.645, 8.134], [5.892, 1.346, 9.632], [1.711, 0.474, 14.173], [8.089, 6.135, 5.496], [7.242, 4.876, 6.143], [7.029, 9.18, 11.266], [4.305, 1.78, 9.708], [2.096, 9.821, 15.184], [6.336, 0.711, 5.241], [4.862, 7.702, 10.83], [3.559, 5.49, 10.938], [6.229, 2.314, 7.28], [6.828, 6.717, 12.241], [2.073, 0.131, 12.615], [0.662, 1.818, 6.754], [0.393, 9.435, 6.147], [3.767, 2.085, 8.214], [6.037, 2.273, 5.682], [2.039, 2.406, 6.178], [8.977, 3.139, 7.952], [6.831, 1.205, 8.28], [9.006, 0.375, 13.678], [0.237, 0.528, 5.848], [6.647, 10.227, 7.66], [4.456, 2.57, 5.542], [3.451, 2.866, 6.797], [8.662, 9.031, 11.49], [1.895, 8.942, 5.705], [2.886, 4.023, 11.087], [9.952, 2.892, 6.669], [6.951, 3.549, 5.171], [3.434, 4.455, 7.079], [9.718, 8.455, 5.553], [8.378, 7.651, 6.088], [6.414, 1.844, 18.141], [1.91, 3.754, 9.783], [3.227, 8.516, 6.56], [8.335, 9.629, 14.536], [2.14, 3.805, 12.44], [0.064, 0.716, 14.247], [3.613, 6.975, 6.232], [6.22, 6.487, 15.239], [6.156, 5.382, 10.257], [6.135, 9.835, 6.162], [8.648, 6.26, 10.09], [0.512, 7.299, 8.998], [9.232, 10.415, 12.107], [0.296, 9.447, 7.76], [5.799, 5.492, 6.537], [7.533, 5.65, 11.125], [1.393, 9.527, 10.233], [1.513, 0.146, 22.3], [5.348, 8.9, 21.82], [6.645, 7.043, 19.79], [0.144, 0.15, 23.772], [8.883, 1.595, 18.107], [9.35, 1.896, 23.4], [1.512, 7.146, 22.298], [9.35, 8.894, 23.402], [3.934, 0.356, 19.742], [9.004, 5.86, 18.034], [4.079, 7.168, 19.892], [3.974, 3.587, 19.453], [5.393, 7.149, 23.778], [5.068, 5.168, 16.112], [8.204, 0.146, 23.828], [5.23, 5.447, 19.522], [2.625, 1.896, 22.016], [10.37, 5.451, 19.722], [1.095, 1.826, 18.222], [1.288, 0.334, 20.246], [0.145, 7.149, 23.773], [8.204, 3.647, 23.827], [4.097, 8.895, 23.403], [6.761, 7.146, 22.304], [9.233, 3.674, 19.577], [0.097, 5.402, 21.815], [2.248, 3.495, 18.454], [7.873, 1.896, 22.016], [1.351, 6.93, 20.215], [3.457, 8.95, 18.136], [7.789, 3.43, 18.11], [1.512, 3.646, 22.299], [5.002, 9.001, 19.597], [8.204, 7.145, 23.829], [5.393, 0.148, 23.777], [7.873, 5.397, 22.015], [2.555, 1.811, 14.648], [5.241, 1.986, 19.723], [7.875, 8.896, 22.016], [5.393, 3.648, 23.779], [4.097, 5.396, 23.405], [4.802, 3.179, 15.411], [1.864, 7.178, 16.593], [4.098, 1.895, 23.405], [2.322, 0.118, 18.548], [0.335, 5.096, 15.446], [0.098, 8.901, 21.816], [5.347, 5.401, 21.821], [0.958, 8.97, 18.599], [0.144, 3.648, 23.771], [2.952, 3.647, 23.827], [2.506, 3.824, 16.413], [9.391, 7.323, 20.05], [10.214, 1.782, 19.718], [6.477, 3.66, 20.162], [6.762, 0.145, 22.305], [6.028, 9.365, 17.996], [6.485, 0.152, 20.206], [1.185, 3.605, 20.193], [2.952, 0.146, 23.827], [2.434, 7.196, 18.534], [0.097, 1.901, 21.814], [2.626, 8.897, 22.012], [1.288, 5.266, 18.25], [9.349, 5.396, 23.401], [6.761, 3.647, 22.304], [5.346, 1.902, 21.821], [7.629, 7.686, 14.156], [9.248, 10.414, 19.942], [2.952, 7.146, 23.826], [7.666, 0.006, 18.542], [2.625, 5.397, 22.014], [10.411, 8.806, 16.143], [10.271, 8.918, 19.992], [8.144, 7.259, 18.808], [1.958, 5.55, 15.888], [4.223, 3.022, 10.772], [6.264, 4.844, 17.857], [9.306, 5.404, 16.272], [3.987, 5.832, 17.804], [4.17, 8.448, 15.559], [6.177, 2.877, 12.929], [8.39, 3.919, 16.306], [8.975, 7.883, 12.589], [8.862, 6.856, 15.386], [8.21, 1.746, 13.696], [3.416, 1.631, 17.266], [8.515, 8.757, 17.982], [10.269, 3.631, 13.34], [3.51, 5.835, 15.081]]}, "structure_after_r2SCAN": {"cell_angstrom": [10.5, 10.5, 29.0], "elements": "O O Si Si O O O O O Si O O O Si Si Si O O Si O Si O O Si O Si O Si O O O O O O O Si Si O Si O Si Si Si O O O Si Si O Si O O O O Si O O Si O O O O O O Si O O O O O Si O Hf O O O O Hf Hf Hf O O O O O Hf O Hf O Hf O O O O Hf Hf O O Hf O O O Hf Hf Hf O O O O Hf O O Hf O O Hf Hf O O O O O O O O Hf O Hf O O O O Hf O O O Hf Hf O Hf O O Hf O Ba Al Al Al O O Al O Ba Ba O O O O O O Ba O", "tags": "010111000101001111101011001110110110000000100001010000011011101101010011221212221111212121112222121211121222112221121122122111121112122122211212111111111111111111", "positions_angstrom": [[4.548, 9.423, 6.212], [9.859, 3.448, 9.312], [1.286, 8.733, 8.821], [0.767, 2.653, 9.613], [3.446, 0.661, 10.43], [5.81, 9.123, 13.045], [8.358, 1.677, 8.383], [8.595, 7.397, 7.676], [8.01, 4.345, 7.488], [4.717, 6.318, 10.152], [7.079, 8.586, 5.723], [0.96, 1.615, 10.873], [4.397, 6.359, 8.599], [4.321, 5.8, 7.103], [6.018, 8.439, 11.625], [1.971, 0.322, 11.048], [9.278, 8.943, 9.789], [7.961, 4.643, 12.008], [3.614, 2.815, 15.368], [0.946, 1.65, 8.365], [9.366, 7.469, 9.113], [2.76, 8.645, 8.134], [5.902, 1.407, 9.633], [1.812, 0.753, 14.092], [8.089, 6.135, 5.496], [7.242, 4.876, 6.143], [7.076, 9.362, 10.827], [4.308, 1.823, 9.706], [2.094, 10.438, 15.454], [6.336, 0.711, 5.241], [4.833, 7.856, 10.702], [3.516, 5.6, 10.919], [6.229, 2.314, 7.28], [6.833, 7.038, 12.113], [2.141, -0.008, 12.648], [0.662, 1.818, 6.754], [0.393, 9.435, 6.147], [3.767, 2.085, 8.214], [6.037, 2.273, 5.682], [2.039, 2.406, 6.178], [8.977, 3.139, 7.952], [6.831, 1.205, 8.28], [9.105, 0.653, 13.462], [0.237, 0.528, 5.848], [6.647, 10.227, 7.66], [4.456, 2.57, 5.542], [3.451, 2.866, 6.797], [8.683, 9.307, 11.243], [1.895, 8.942, 5.705], [2.863, 4.116, 11.04], [9.952, 2.892, 6.669], [6.951, 3.549, 5.171], [3.434, 4.455, 7.079], [9.718, 8.455, 5.553], [8.378, 7.651, 6.088], [6.642, 2.049, 17.544], [1.887, 3.802, 9.741], [3.227, 8.516, 6.56], [8.463, 9.947, 14.364], [2.117, 3.902, 12.383], [0.186, 1.003, 13.978], [3.613, 6.975, 6.232], [6.19, 7.07, 15.011], [6.123, 5.504, 10.287], [6.135, 9.835, 6.162], [8.627, 6.402, 10.082], [0.512, 7.299, 8.998], [9.191, 10.715, 11.863], [0.296, 9.447, 7.76], [5.799, 5.492, 6.537], [7.494, 5.851, 11.119], [1.453, 9.522, 10.233], [1.785, 0.343, 21.69], [5.62, 9.097, 21.211], [6.908, 7.228, 19.267], [0.416, 0.346, 23.163], [9.127, 1.824, 17.518], [9.622, 2.092, 22.79], [1.784, 7.343, 21.689], [9.622, 9.091, 22.793], [4.136, 0.575, 19.061], [9.191, 6.07, 17.522], [4.348, 7.368, 19.251], [4.214, 3.807, 19.0], [5.665, 7.346, 23.169], [5.232, 5.48, 15.627], [8.477, 0.342, 23.218], [5.474, 5.618, 18.983], [2.897, 2.093, 21.406], [10.598, 5.665, 19.144], [1.357, 2.098, 17.633], [1.508, 0.483, 19.59], [0.417, 7.346, 23.163], [8.476, 3.843, 23.217], [4.369, 9.091, 22.794], [7.033, 7.343, 21.695], [9.487, 3.876, 19.004], [0.369, 5.598, 21.206], [2.528, 3.768, 17.9], [8.145, 2.093, 21.406], [1.616, 7.108, 19.635], [3.686, 9.138, 17.54], [8.008, 3.619, 17.583], [1.784, 3.843, 21.689], [5.224, 9.248, 18.984], [8.476, 7.342, 23.22], [5.665, 0.345, 23.167], [8.146, 5.594, 21.406], [2.916, 1.953, 14.168], [5.441, 2.166, 19.116], [8.147, 9.092, 21.407], [5.665, 3.845, 23.169], [4.369, 5.592, 22.795], [5.018, 3.497, 14.897], [2.16, 7.409, 16.01], [4.37, 2.092, 22.796], [2.5, 0.311, 17.811], [0.479, 5.516, 14.948], [0.37, 9.097, 21.206], [5.619, 5.598, 21.212], [1.174, 9.116, 17.992], [0.416, 3.844, 23.161], [3.224, 3.844, 23.217], [2.582, 4.02, 15.784], [9.664, 7.566, 19.469], [10.475, 1.989, 19.111], [6.753, 3.848, 19.544], [7.034, 0.342, 21.695], [6.25, 9.596, 17.391], [6.716, 0.357, 19.592], [1.443, 3.832, 19.593], [3.225, 0.342, 23.218], [2.669, 7.401, 17.976], [0.369, 2.098, 21.204], [2.898, 9.093, 21.403], [1.463, 5.498, 17.634], [9.621, 5.593, 22.791], [7.033, 3.843, 21.695], [5.618, 2.098, 21.211], [7.638, 8.079, 13.948], [9.472, 10.624, 19.331], [3.224, 7.342, 23.216], [7.905, 0.221, 17.927], [2.897, 5.593, 21.404], [10.589, 8.783, 15.634], [10.536, 9.168, 19.408], [8.372, 7.486, 18.285], [2.148, 5.761, 15.34], [4.193, 3.115, 10.692], [6.486, 5.083, 17.289], [9.458, 5.626, 15.802], [4.08, 5.837, 17.29], [4.141, 8.74, 14.95], [6.229, 2.847, 12.616], [8.634, 4.109, 15.761], [8.987, 8.22, 12.376], [8.837, 6.987, 14.922], [8.313, 2.008, 13.519], [3.736, 2.036, 16.802], [8.72, 8.943, 17.39], [10.2, 3.845, 13.172], [3.696, 6.043, 14.518]]}, "run_times": ["melt and quench of 2 cells with the learned potential PET-MAD, 64 runs (162 atoms): 2,515 to 5,271 s each on 4 vCPUs (AMD EPYC, Intel Xeon).", "r²SCAN relaxation, 128 runs (162 atoms): 84 to 915 s each on 16 vCPUs (AMD EPYC, Intel Xeon).", "HSE06 single point, 4 runs (162 atoms): 379 to 1,149 s each on 16 vCPUs (AMD EPYC, Intel Xeon)."]}